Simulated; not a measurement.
{"formula": "NaSrAlH6", "space_group": "F-43m", "property": "refractive index and optical absorption", "method": {"name": "r²SCAN by independent particles, moved to HSE06's gap, without excitons, local fields, phonons or spin–orbit coupling", "program": "dft", "known_error": "In our tests on 54 crystals with direct gaps over 1.2 eV, it missed the refractive index measured below the gap by 3% on average, while Abbe numbers were about a quarter too high, and absorption near the edge was often only half the measured."}, "notes": ["The onsets share the error of HSE06's gap. In our tests on 150 semiconductors to which it gave 1 to 4 eV, HSE06 missed the measured gap by 0.3 eV on average, and was up to about 1 eV too narrow in ionic ones.", "The remaining notes are on the crystal's structure and ground state.", "The gap in r²SCAN is typically 20 to 30% too narrow, by our tests."], "caution": "The crystal's structure or ground state is in some doubt; see the notes after the results.", "values": {"refractive_index_at_long_wavelengths": 1.87, "electronic_permittivity": 3.49, "refractive_index_at_589_nm": 1.92, "abbe_number": 24, "onset_of_direct_absorption_at_1_per_μm_eV": 4.8, "onset_above_band_gap_eV": 1.17, "onset_of_direct_absorption_at_10_per_μm_eV": 5.32, "direct_absorption_at_589_nm_per_μm": 0, "efficiency_of_an_ideal_solar_cell_0.5_μm_thick_by_direct_absorption_percent": 0.0}, "structure": {"cell": {"a": 7.392}, "sites": [["Na", "4a", 0, 0, 0], ["Sr", "4b", 0.5, 0.5, 0.5], ["Al", "4c", 0.25, 0.25, 0.25], ["H", "24g", 0.0156, 0.25, 0.25]], "relaxed_in": "r²SCAN", "starting_structure": "a calculated one, made by putting other elements into a structure from the Materials Project or the Crystallography Open Database and relaxing it with the learned potential PET-OMat"}, "ground_state": {"method": "r²SCAN", "program": "dft", "energy_above_hull_meV_per_atom": 10, "magnetic_order": "none"}, "notes_on_the_results": {"notes": ["Every transition is moved up by 0.44 eV, which makes the least direct gap 3.62 eV, as in HSE06. That is also its band gap.", "The transition across r²SCAN's least direct gap, at X, is forbidden or nearly so: its Kane energy 2|p|²/m is under 0.01 eV. The first transition at that point whose mean Kane energy is 1 eV or more lies 1.99 eV higher.", "Direct absorption that is under 1 per μm, but can still matter in a thick piece, begins at the least direct gap of 3.62 eV.", "Up to 11 eV, the mean ε₂, smoothed by 0.1 eV, has peaks of 6.6 at 6.7 eV, 8.5 at 7.4 eV and 6.5 at 8.4 eV.", "The remaining notes are on the crystal's structure and ground state.", "The crystal lies 10 meV per atom above another structure of this formula, one built by analogy with a form of NaSrAlF₆, in space group Pna2_1."]}, "run_times": {"this_property": ["HSE06 single point (9 atoms, 4×4×4 k-mesh): 5 s on 16 vCPUs (AMD EPYC).", "r²SCAN single point with independent-particle optics (9 atoms, 6×6×6 k-mesh, 44 bands, k·p interpolation between the k-points): 16 s on 4 vCPUs (Intel Xeon).", "r²SCAN single point with independent-particle optics (9 atoms, 6×6×6 k-mesh, 1 k-point for the optics, 19 empty bands): 6 s on 4 vCPUs (AMD EPYC).", "Together these used 2.8 vCPU-minutes."]}}